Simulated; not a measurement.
{"formula": "Sr2Pt2Al", "space_group": "Fdd2", "property": "optical response and colour of a metal", "method": {"name": "r²SCAN", "program": "dft", "known_error": "In our tests on 21 metals, its reflectance near 633 nm missed the measured one by 4 percentage points in the median, but by 19 to 28 in copper, TiN and AuAl₂, and in an earlier test by 38 in VN."}, "notes": ["The spectrum is that of independent particles, without local fields or spin–orbit coupling. The free electrons' damping isn't calculated, but taken as 0.1 eV. The transitions between bands are smeared by 0.1 eV, and their lifetimes, which would smooth peaks and dips, are left out.", "A reflectance is a flat surface's at normal incidence, and the colour is that of its mirror reflection in daylight. They and ε are means over polarisations. The film is free-standing and has that mean ε, and the sunlight is AM1.5G. The sphere is far smaller than the wavelength, and a value for a range is a mean over photon energy.", "The lowest plasmon is taken as the first energy at which ε₁ rises through zero with an ε₂ under 2, or under 5 if that zero is sharp. The strongest peak of energy loss can lie far higher. Over 8 eV ε₁ often grazes zero, so the plasmon can be many eV wide, and another zero could have counted. Its energy hasn't been tested against measurement."], "caution": "The crystal's structure or ground state is in some doubt; see the notes after the results.", "values": {"unscreened_plasma_energy_of_free_electrons_eV": 2.64, "least_unscreened_plasma_energy_over_polarisations_eV": 2.03, "polarisation_of_plasmon_and_onset": "along b", "lowest_plasmon_eV": 11.39, "interband_onset_eV": null, "reflectance_percent": {"450 nm": 43, "550 nm": 57, "633 nm": 58, "650 nm": 59}, "permittivity_at_633_nm": {"ε1": -5.9, "ε2": 13}, "interband_ε2": {"0.5 eV": 72, "0.75 eV": 43, "1 eV": 40, "1.25 eV": 29, "1.5 eV": 20, "2 eV": 12, "3 eV": 6.7, "5 eV": 4.9}, "plasmonic_quality_−ε1/ε2_at_633_nm": 0.45, "colour_CIELAB": {"L*": 80, "a*": -3, "b*": 13, "C*": 13}, "sunlight_absorbed_by_an_opaque_piece_percent": 42, "daylight_through_a_10_nm_film_percent": 38, "width_of_hyperbolic_range_eV": 0.0, "absorption_of_a_small_sphere_in_water_um2_per_um3": {"400 to 700 nm": 28, "700 to 1350 nm": 5.5}, "mean_interband_ε2_from_800_to_2500_nm": 38}, "structure": {"cell": {"a": 10.242, "b": 15.69, "c": 5.997}, "sites": [["Sr", "16b", 0.082, 0.2006, 0], ["Pt", "16b", 0.0906, 0.1281, 0.494], ["Al", "8a", 0, 0, 0.286]], "relaxed_in": "r²SCAN", "starting_structure": "a guess, made by putting other elements into another crystal's structure, and relaxing or resizing it with learned potentials"}, "ground_state": {"method": "r²SCAN", "program": "dft", "energy_above_hull_meV_per_atom": 15, "magnetic_order": "none"}, "notes_on_the_results": {"notes": ["The free electrons' plasma energy is 2.64 eV (2.4 along a, 3.3 along b and 2.0 along c). The plasmon is given for light polarised along b, where the crystal conducts best. That polarisation's ε₁ first rises through zero at 4.87 eV, but with an ε₂ of 3.8 that is too damped to count as a plasmon. With such a loss a zero counts only if its width is under a fifth of its energy, and this one's width is 2.38 eV. The lowest zero that is sharp, or has little loss, is the plasmon at 11.39 eV.", "For light polarised along b, the ε₂ of the transitions between bands is already over 1 at 0.3 eV, the lowest energy that is looked at, so no onset is given. A clear window, in which it stays under 1 just above the plasmon, is looked for only where the plasmon lies under 5 eV.", "At 633 nm, by axis, ε is −4.9 + 15i along a, −11 + 11i along b and −1.6 + 13i along c. Depending on the polarisation, it reflects 56% along a, 70% along b and 49% along c, a contrast of 20 points by the unrounded values.", "The absorption of a small sphere of it in water has no strong, clear peak between 0.5 and 5 eV, but rises to 72 μm² per μm³ by 5 eV. The sphere's plasmon needs ε₁ near −3.5 and a small ε₂.", "From 2.59 eV to 5.92 eV, ε₁ is negative for one polarisation and positive for another, and that is the widest of several such stretches. But to count as hyperbolic it has to be larger in size than ε₂ in both, and no such range is 0.05 eV wide. Within that stretch it comes nearest at 3.43 eV, where ε is −2.3 + 6.6i along a, −1.7 + 6.1i along b and 1.9 + 5.5i along c.", "The remaining notes are on the crystal's structure and ground state.", "The crystal lies 15 meV per atom above another structure of this formula, one built by analogy with a form of Sr₂Pt₂In, in space group C2/c."]}, "run_times": {"this_property": ["r²SCAN single point with independent-particle optics (10 atoms, 240 k-points, 120-point k-mesh for the optics, 168 bands, k·p interpolation between the k-points): 2.1 min on 4 vCPUs (AMD EPYC)."]}}